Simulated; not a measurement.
{"formula": "Ni6OF11", "space_group": "Amm2", "property": "refractive index and optical absorption", "method": {"name": "r²SCAN+U by independent particles, moved to HSE06's gap, without excitons, local fields, phonons or spin–orbit coupling", "program": "dft", "known_error": "We have no test on magnets, and in our tests on 54 other crystals with direct gaps over 1.2 eV, it missed the refractive index measured below the gap by 3% on average."}, "notes": ["In a magnet one shift for all transitions is crude, and those within an ion's own shell, which colour many such crystals, are missing.", "The onsets share the error of HSE06's gap. In our tests on 44 magnetic insulators of 3d metals, HSE06 missed the measured gap, mostly an edge of absorption, by 0.7 eV on average, and was usually too wide.", "Coordinates of k are in the reciprocal axes of the conventional cell.", "The remaining notes are on the crystal's structure and ground state.", "In our tests on five chlorides and bromides, the gap in r²SCAN with a U was up to 1.5 eV too narrow. We have tested no fluoride, whose gap may be several eV too narrow.", "r²SCAN+U can choose the wrong magnetic order, or give one to a crystal that really has none."], "structure": {"cell": {"a": 3.066, "b": 19.858, "c": 6.556}, "sites": [["Ni", "2a", 0, 0, 0], ["Ni", "2b", 0.5, 0, 0.4822], ["Ni", "4d", 0, 0.1671, 0.4958], ["Ni", "4e", 0.5, 0.1667, 0.9949], ["O", "2a", 0, 0, 0.295], ["F", "2a", 0, 0, 0.6912], ["F", "4d", 0, 0.1659, 0.1926], ["F", "4d", 0, 0.1677, 0.7982], ["F", "4e", 0.5, 0.0661, 0.9903], ["F", "4e", 0.5, 0.1015, 0.4955], ["F", "4e", 0.5, 0.2327, 0.4957]], "relaxed_in": "r²SCAN+U (U = 2.4 eV on Ni)", "starting_structure": "a calculated one from the Materials Project"}, "values": {"refractive_index_at_long_wavelengths": 1.62, "electronic_permittivity": 2.63, "refractive_index_at_589_nm": 1.66, "refractive_index_at_589_nm_by_polarisation": {"along a": 1.68, "along b": 1.58, "along c": 1.72}, "birefringence_at_long_wavelengths": 0.09, "birefringence_at_589_nm": 0.134, "abbe_number": 15, "onset_of_direct_absorption_at_1_per_μm_eV": 2.87, "onset_above_band_gap_eV": 0.31, "onset_of_direct_absorption_at_10_per_μm_eV": 3.52, "direct_absorption_at_589_nm_per_μm": 0, "efficiency_of_an_ideal_solar_cell_0.5_μm_thick_by_direct_absorption_percent": 5.0}, "ground_state": {"method": "r²SCAN+U", "program": "dft", "energy_above_hull_meV_per_atom": 37, "magnetic_order": "ferrimagnetic"}, "notes_on_the_results": {"notes": ["Every transition is moved up by 1.15 eV, which makes the least direct gap 2.87 eV, as in HSE06. The band gap in HSE06 is 2.56 eV, and without phonons nothing is absorbed between the two. The calculated cell is nearly 3 copies of a smaller one, whose bands it folds together, so the least direct gap here may be an indirect gap of that smaller cell.", "The transition across r²SCAN+U's least direct gap, at the zone-boundary point k = (0, 0.5, 0.5) in this cell's folded zone, is weak: its Kane energy 2|p|²/m is 0.10 eV, as a mean over polarisations (0.00 along a, 0.00 along b and 0.29 along c). That is summed over the 2 transitions within about 0.03 eV of the lowest. No transition at that point up to 3.0 eV higher has a mean Kane energy of 1 eV.", "Some polarisation reaches 1 per μm at 2.87 eV, and at 3.19 eV all of them do, a spread of 0.32 eV. By axis, it is first reached at 3.08 eV along a, 3.19 eV along b and 2.87 eV along c.", "Up to 10 eV, the mean ε₂, smoothed by 0.1 eV, has peaks of 0.82 at 3.6 eV and 2.0 at 9.8 eV.", "Sunlight (AM1.5G) offers 5.5 mA/cm² above the band gap of 2.56 eV, of which a film 500 nm thick on a mirror, with no reflection at its front, absorbs 2.4 by direct transitions. With only the radiative loss of a perfect absorber with that gap, a film's efficiency would be 5.0%."]}, "run_times": {"this_property": ["HSE06 single point with band energies (18 atoms, 56 k-points, bands at 6 k-points, spin-polarised): 91 s on 16 vCPUs (Intel Xeon).", "r²SCAN+U single point with independent-particle optics (18 atoms, 192 k-points, 48-point k-mesh for the optics, 175 bands, k·p interpolation between the k-points, spin-polarised): 51 s on 16 vCPUs (Intel Xeon).", "r²SCAN+U single point with independent-particle optics (18 atoms, 192 k-points, 1 k-point for the optics, 55 empty bands, spin-polarised): 51 s on 16 vCPUs (AMD EPYC).", "Together these used 51 vCPU-minutes."]}}